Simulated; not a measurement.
{"formula": "Ag6Ga2Al", "space_group": "P-1", "property": "orbital make-up of the electronic states", "method": {"name": "r²SCAN, with Löwdin's projections of the states", "program": "our DFT code", "known_error": "In our tests on 61 crystals, our DFT code and VASP agreed within 0.05 eV on a centre and 1 point on a share nine times in ten, but another choice of orbitals often changes a share by 10 to 60% of itself, and typically moves a centre by 0.1 eV, or by 0.3 for an early metal's d and 0.7 for a metal's p."}, "notes": ["Our DFT code projects the states on free atoms' orbitals, made orthogonal by Löwdin's method, and our own script averages over energy, so counts and shares are approximate.", "A shell's centre is the mean energy of the middle 80% of its filled states, over all its element's atoms, and its marks are the means around their 10% and 90% points. Its count includes its share of the bonds, so a formally empty shell has one too.", "Energies are from the Fermi level, and states are counted down to −12 eV, or −17 for Ga 4s, Ga 4p and Al 3p. A shell may have gaps between its marks, so its centre is a mean and needn't be a level. Weight in a distant band can pull a mark far out, and the centre too.", "Densities of states are of both spins, and are converged to about 5%, except beside narrow peaks and in dips. Those at the Fermi level are averaged over about 0.1 eV, so beside a steep edge they take in its tail.", "The rest of the states lies in shells that aren't named, such as most elements' outer s, or in no orbital, as between the atoms. Most metals' empty p shells aren't projected on, so their neighbours' counts and shares take in part of that weight."], "structure": {"cell": {"a": 5.06, "b": 5.033, "c": 6.208, "alpha": 84.05, "beta": 76.15, "gamma": 80.37}, "sites": [["Ag", "2i", 0.1159, 0.2269, 0.5604], ["Ag", "2i", 0.3385, 0.6825, 0.6825], ["Ag", "2i", 0.4337, 0.8694, 0.2136], ["Ga", "2i", 0.2048, 0.4371, 0.1193], ["Al", "1a", 0, 0, 0]], "relaxed_in": "r²SCAN", "starting_structure": "a calculated one from the Alexandria database"}, "values": {"filled_shells": {"Ag 4d": {"electrons_per_atom": 9.8, "centre_eV": -5.25, "lower_mark_eV": -6.5, "upper_mark_eV": -3.9}, "Ga 4s": {"electrons_per_atom": 1.3, "centre_eV": -6.41, "lower_mark_eV": -9.8, "upper_mark_eV": -1.3}, "Ga 4p": {"electrons_per_atom": 2.5, "centre_eV": -3.86, "lower_mark_eV": -7.7, "upper_mark_eV": -0.7}, "Al 3p": {"electrons_per_atom": 2.4, "centre_eV": -4.12, "lower_mark_eV": -8.3, "upper_mark_eV": -0.7}}, "states_at_the_fermi_level_per_eV_per_atom": 0.26, "mean_states_per_eV_per_atom_in_ranges_from_the_fermi_level": {"−1.5 to 0 eV": 0.28, "−0.3 to 0 eV": 0.27, "0 to 0.3 eV": 0.26, "0 to 1.5 eV": 0.27}, "shares_at_the_fermi_level_percent": {"Ga 4p": 31, "Al 3p": 15, "Ag 4d": 12, "Ga 4s": 8, "the rest": 34}, "states_at_the_fermi_level_per_eV_per_atom_of_its_element": {"Ag 4d": 0.048, "Ga 4s": 0.098, "Ga 4p": 0.36, "Al 3p": 0.35}}, "ground_state": {"method": "r²SCAN", "program": "our DFT code", "energy_above_hull_meV_per_atom": 44, "magnetic_order": "none"}, "notes_on_the_results": {"notes": ["Within 1.5 eV of the Fermi level the density of states, per eV and atom and averaged over about 0.1 eV, is highest (0.32) at −1.25 eV. Within 1.5 eV of the Fermi level it is lowest (0.24) at +0.55 eV."]}, "run_times": {"this_property": ["Our DFT code, r²SCAN single point with density of states (9 atoms, 294 k-points, 2,002-point k-mesh for the density of states): 53 s on 16 vCPUs (AMD EPYC)."]}}